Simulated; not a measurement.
{"formula": "Fe2Sn13", "space_group": "P-1", "property": "altermagnetism and spin splitting", "method": {"name": "r²SCAN", "program": "dft", "known_error": "Its classing of a given order agreed with a second analysis for all 137 antiferromagnets in our tests, so it is as sure as the calculated order and structure."}, "notes": ["These values belong to the calculated collinear order, which may well not be the real one, and another order would have others.", "The values leave out spin–orbit coupling.", "The remaining notes are on the crystal's structure and ground state.", "r²SCAN puts the magnetic metals Cr, Fe and Co too low in energy beside many of their compounds, so one that has been made can seem unstable, most of all where that element is among its competing phases. r²SCAN puts grey tin, the reference for Sn, about 0.1 eV per atom too far below white tin, the metal (against the real difference in Mehl et al., arXiv:2010.07168). So a metal's formation energy can be about 0.1 eV too high for each Sn atom, as our fit to measured intermetallics also finds, with a wide scatter. That changes its energy above the hull only where elemental Sn is a competing phase.", "r²SCAN can give a metal moments that are too large, or that the real one lacks, and can choose the wrong order."], "caution": "The crystal's structure or ground state is in some doubt; see the notes after the results.", "values": {"is_altermagnet": false, "largest_spin_moment_within_a_sphere_μB": 1.86}, "structure": {"cell": {"a": 6.898, "b": 7.206, "c": 8.834, "alpha": 84.8, "beta": 113.57, "gamma": 93.16}, "sites": [["Fe", "2i", 0.0492, 0.1044, 0.271], ["Sn", "1a", 0, 0, 0], ["Sn", "2i", 0.0199, 0.5423, 0.8348], ["Sn", "2i", 0.1113, 0.1833, 0.5704], ["Sn", "2i", 0.2587, 0.7804, 0.3492], ["Sn", "2i", 0.3602, 0.873, 0.8792], ["Sn", "2i", 0.5213, 0.6161, 0.1911], ["Sn", "2i", 0.4169, 0.2384, 0.3127]], "relaxed_in": "r²SCAN", "starting_structure": "a calculated one from the Alexandria database"}, "ground_state": {"method": "r²SCAN", "program": "dft", "energy_above_hull_meV_per_atom": 204, "magnetic_order": "antiferromagnetic"}, "notes_on_the_results": {"notes": ["In the calculated order, spins are parallel out to 4.48 Å, and opposed in all of the Fe–Fe pairs at 4.92 Å and in none at 6.09 Å. The real crystal's pattern can be another.", "It isn't an altermagnet, since a translation takes one spin's atoms to the other's, which makes the two spins' bands the same at every k-point. None of the orders that were searched is one.", "The remaining notes are on the crystal's structure and ground state.", "The crystal's relaxation moved far from the starting structure."]}}